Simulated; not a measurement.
{"formula": "K3Tb2DySe6", "space_group": "C2/m", "property": "band gap", "method": {"name": "HSE06, without phonons or spin–orbit coupling", "program": "our DFT code", "known_error": "In our tests on six semiconductors with 4f electrons in the core, HSE06's gap was narrower than the measured one, mostly an edge of absorption, by 0.35 eV on average and by up to 0.6."}, "notes": ["HSE06's band edges were sought on its k-mesh, at points where the ground state's bands lie at or near their edges, and where its own levels pointed to a narrower gap. So a place that symmetry doesn't fix is usually taken from those bands, and is only rough.", "Real 4f levels can lie within the gap, and absorb light below it.", "Coordinates of k are in the reciprocal axes of the conventional cell.", "The remaining notes are on the crystal's structure and ground state.", "Tb and Dy are calculated as trivalent, with their 4f electrons held in the core, so those moments and levels are left out. Their PAW files are pslibrary's, regenerated with an added f projector that was set by agreement with VASP."], "structure": {"cell": {"a": 7.238, "b": 12.536, "c": 7.93, "beta": 107.72}, "sites": [["K", "2a", 0, 0, 0], ["K", "4g", 0, 0.333, 0], ["Tb", "4h", 0, 0.1666, 0.5], ["Dy", "2d", 0, 0.5, 0.5], ["Se", "4i", 0.2373, 0, 0.7082], ["Se", "8j", 0.2355, 0.3339, 0.7082]], "relaxed_in": "r²SCAN+rVV10", "starting_structure": "a calculated one from the Alexandria database"}, "values": {"band_gap_eV": 2.69, "gap_type": "indirect", "valence_top_at": "Γ", "conduction_bottom_at": "zone-boundary point k = (0, 1, 0)", "least_direct_gap_eV": 3.22, "least_direct_gap_at": "near k = (0, 0.85, 0)"}, "ground_state": {"method": "r²SCAN+rVV10", "program": "our DFT code", "energy_above_hull_meV_per_atom": 0, "band_gap_eV": 2.22, "magnetic_order_without_4f_moments": "none"}, "run_times": {"this_property": ["Our DFT code, HSE06 single point with band energies (12 atoms, 30 k-points, bands at 6 k-points): 5.4 min on 16 vCPUs (Intel Xeon)."]}}